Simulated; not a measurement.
{"series": "Permittivity and gap: perovskite ATiO₃, as a (001) film at +3% biaxial strain", "what_changes": "A", "about": "These values are gathered from the members' own records, and the series may have further members that aren't given here. A pair of members is compared in the methods that have both. The methods disagree on it if two put it in opposite orders, each by more than any stated margin, and it's otherwise too close to tell if one is within that margin. Signs are counted likewise. A percentage is null where the mean size is within the margin. Agreement between methods doesn't show that they're right.", "quantities": [{"quantity": "1000 over the static permittivity normal to the film", "methods_and_checks": [{"for": ["Ba", "Pb"], "about": "DFT in VASP at 0 K, in small ordered cells, from structures that the learned potential PET-MAD proposed. Each functional has its own relaxations. A ferroelectric cell's permittivity is that of one frozen domain. So a dopant or strain that makes it more polar can lower it here, and yet raise it at room temperature, by bringing the Curie point nearer. No such permittivity has a check against measurements. Of the checks against measurements that bear on such cells, r²SCAN+rVV10 passed 2 and missed 3, as the members' records say."}, {"for": ["Ca"], "about": "DFT in VASP at 0 K, in small ordered cells, from structures that the learned potential PET-MAD proposed. Each functional has its own relaxations. A ferroelectric cell's permittivity is that of one frozen domain. So a dopant or strain that makes it more polar can lower it here, and yet raise it at room temperature, by bringing the Curie point nearer. No such permittivity has a check against measurements. Of the checks against measurements that bear on such cells, r²SCAN+rVV10 passed 2 and missed 3, as the members' records say. Undoped CaTiO₃'s permittivity in r²SCAN+rVV10 is about 290 to 590 along its axes, against a measured 170 at room temperature (quoted by Železný and others)."}, {"for": ["Sr"], "about": "DFT in VASP at 0 K, in small ordered cells, from structures that the learned potential PET-MAD proposed. Each functional has its own relaxations. A ferroelectric cell's permittivity is that of one frozen domain. So a dopant or strain that makes it more polar can lower it here, and yet raise it at room temperature, by bringing the Curie point nearer. No such permittivity has a check against measurements. Of the checks against measurements that bear on such cells, r²SCAN+rVV10 passed 2 and missed 3, as the members' records say. Undoped SrTiO₃ is slightly ferroelectric here in r²SCAN+rVV10 and PBEsol, but not in the LDA, so a change that undoes this can raise its permittivity. The real crystal isn't polar even when cold, because of its ions' quantum motion, which is left out here."}], "members": [{"member": "Ba", "note": "By formal charges, its ions' shifts give a polarisation in µC/cm² of 32.3 in r²SCAN+rVV10, 32.5 in PBEsol and 29.9 in the LDA. Its own record lists a doubt.", "r²SCAN+rVV10": 13.5, "PBEsol": 13.1, "LDA": 15.0}, {"member": "Ca", "note": "By formal charges, its ions' shifts give a polarisation in µC/cm² of 24.9 in r²SCAN+rVV10, 26.3 in PBEsol and 22.2 in the LDA. Its own record lists a doubt.", "r²SCAN+rVV10": 17.6, "PBEsol": 17.0, "LDA": 18.4}, {"member": "Pb", "note": "By formal charges, its ions' shifts give a polarisation in µC/cm² of 57.4 in r²SCAN+rVV10, 57.6 in PBEsol and 54.3 in the LDA. Its own record lists a doubt.", "r²SCAN+rVV10": 11.0, "PBEsol": 11.9, "LDA": 8.8}, {"member": "Sr", "note": "By formal charges, its ions' shifts give a polarisation in µC/cm² of 29.9 in r²SCAN+rVV10, 31.9 in PBEsol and 29.2 in the LDA. Its own record lists a doubt.", "r²SCAN+rVV10": 15.6, "PBEsol": 14.4, "LDA": 16.2}], "agreement": {"margin": 0.4, "all methods": {"on_each_member's_sign": {"agree": 4, "disagree": 0}, "on_each_pair's_order": {"agree": 6, "disagree": 0}}, "PBEsol against r²SCAN+rVV10": {"on_each_member's_sign": {"agree": 4, "disagree": 0}, "on_each_pair's_order": {"agree": 6, "disagree": 0}, "mean_difference": -0.325, "mean_absolute_difference_as_percent_of_the_mean_size": 5.4, "mean_absolute_difference_in_changes_between_members_as_percent_of_their_mean_size": 29.7}, "LDA against r²SCAN+rVV10": {"on_each_member's_sign": {"agree": 4, "disagree": 0}, "on_each_pair's_order": {"agree": 6, "disagree": 0}, "mean_difference": 0.175, "mean_absolute_difference_as_percent_of_the_mean_size": 8.8, "mean_absolute_difference_in_changes_between_members_as_percent_of_their_mean_size": 51.6}}}, {"quantity": "1000 over the mean static permittivity", "methods_and_checks": [{"for": ["Ba", "Pb"], "about": "DFT in VASP at 0 K, in small ordered cells, from structures that the learned potential PET-MAD proposed. Each functional has its own relaxations. A ferroelectric cell's permittivity is that of one frozen domain. So a dopant or strain that makes it more polar can lower it here, and yet raise it at room temperature, by bringing the Curie point nearer. No such permittivity has a check against measurements. Of the checks against measurements that bear on such cells, r²SCAN+rVV10 passed 2 and missed 3, as the members' records say."}, {"for": ["Ca"], "about": "DFT in VASP at 0 K, in small ordered cells, from structures that the learned potential PET-MAD proposed. Each functional has its own relaxations. A ferroelectric cell's permittivity is that of one frozen domain. So a dopant or strain that makes it more polar can lower it here, and yet raise it at room temperature, by bringing the Curie point nearer. No such permittivity has a check against measurements. Of the checks against measurements that bear on such cells, r²SCAN+rVV10 passed 2 and missed 3, as the members' records say. Undoped CaTiO₃'s permittivity in r²SCAN+rVV10 is about 290 to 590 along its axes, against a measured 170 at room temperature (quoted by Železný and others)."}, {"for": ["Sr"], "about": "DFT in VASP at 0 K, in small ordered cells, from structures that the learned potential PET-MAD proposed. Each functional has its own relaxations. A ferroelectric cell's permittivity is that of one frozen domain. So a dopant or strain that makes it more polar can lower it here, and yet raise it at room temperature, by bringing the Curie point nearer. No such permittivity has a check against measurements. Of the checks against measurements that bear on such cells, r²SCAN+rVV10 passed 2 and missed 3, as the members' records say. Undoped SrTiO₃ is slightly ferroelectric here in r²SCAN+rVV10 and PBEsol, but not in the LDA, so a change that undoes this can raise its permittivity. The real crystal isn't polar even when cold, because of its ions' quantum motion, which is left out here."}], "members": [{"member": "Ba", "note": "By formal charges, its ions' shifts give a polarisation in µC/cm² of 32.3 in r²SCAN+rVV10, 32.5 in PBEsol and 29.9 in the LDA. Its own record lists a doubt.", "r²SCAN+rVV10": 24.7, "PBEsol": 23.3, "LDA": 24.1}, {"member": "Ca", "note": "By formal charges, its ions' shifts give a polarisation in µC/cm² of 24.9 in r²SCAN+rVV10, 26.3 in PBEsol and 22.2 in the LDA. Its own record lists a doubt.", "r²SCAN+rVV10": 20.5, "PBEsol": 20.8, "LDA": 18.9}, {"member": "Pb", "note": "By formal charges, its ions' shifts give a polarisation in µC/cm² of 57.4 in r²SCAN+rVV10, 57.6 in PBEsol and 54.3 in the LDA. Its own record lists a doubt.", "r²SCAN+rVV10": 9.8, "PBEsol": 13.3, "LDA": 6.8}, {"member": "Sr", "note": "By formal charges, its ions' shifts give a polarisation in µC/cm² of 29.9 in r²SCAN+rVV10, 31.9 in PBEsol and 29.2 in the LDA. Its own record lists a doubt.", "r²SCAN+rVV10": 19.3, "PBEsol": 18.4, "LDA": 18.1}], "agreement": {"margin": 0.4, "all methods": {"on_each_member's_sign": {"agree": 4, "disagree": 0}, "on_each_pair's_order": {"agree": 6, "disagree": 0}}, "PBEsol against r²SCAN+rVV10": {"on_each_member's_sign": {"agree": 4, "disagree": 0}, "on_each_pair's_order": {"agree": 6, "disagree": 0}, "mean_difference": 0.375, "mean_absolute_difference_as_percent_of_the_mean_size": 8.2, "mean_absolute_difference_in_changes_between_members_as_percent_of_their_mean_size": 34.6}, "LDA against r²SCAN+rVV10": {"on_each_member's_sign": {"agree": 4, "disagree": 0}, "on_each_pair's_order": {"agree": 6, "disagree": 0}, "mean_difference": -1.6, "mean_absolute_difference_as_percent_of_the_mean_size": 8.6, "mean_absolute_difference_in_changes_between_members_as_percent_of_their_mean_size": 16.6}}}, {"quantity": "the permittivity between fields of ±1 MV/cm normal to the film", "methods_and_checks": ["DFT in VASP at 0 K, in small ordered cells, from structures that the learned potential PET-MAD proposed. Each functional has its own relaxations. Of the checks against measurements that bear on such cells, r²SCAN+rVV10 passed none and missed 1, as the members' records say."], "members": [{"member": "Ba", "note": "Its own record lists a doubt.", "r²SCAN+rVV10": 70.6, "PBEsol": 72.9, "LDA": 64.9}, {"member": "Ca", "note": "Its own record lists a doubt.", "r²SCAN+rVV10": 56.3, "PBEsol": 58.2, "LDA": 53.8}, {"member": "Pb", "note": "Its own record lists a doubt.", "r²SCAN+rVV10": 90.9, "PBEsol": 82.9, "LDA": 113.0}, {"member": "Sr", "note": "Its own record lists a doubt.", "r²SCAN+rVV10": 63.0, "PBEsol": 68.0, "LDA": 61.4}], "agreement": {"margin": 2.5, "all methods": {"on_each_member's_sign": {"agree": 4, "disagree": 0}, "on_each_pair's_order": {"agree": 6, "disagree": 0}}, "PBEsol against r²SCAN+rVV10": {"on_each_member's_sign": {"agree": 4, "disagree": 0}, "on_each_pair's_order": {"agree": 6, "disagree": 0}, "mean_difference": 0.3, "mean_absolute_difference_as_percent_of_the_mean_size": 6.1, "mean_absolute_difference_in_changes_between_members_as_percent_of_their_mean_size": 35.4}, "LDA against r²SCAN+rVV10": {"on_each_member's_sign": {"agree": 4, "disagree": 0}, "on_each_pair's_order": {"agree": 6, "disagree": 0}, "mean_difference": 3.08, "mean_absolute_difference_as_percent_of_the_mean_size": 11.4, "mean_absolute_difference_in_changes_between_members_as_percent_of_their_mean_size": 75.7}}}, {"quantity": "the gap, in eV", "methods_and_checks": ["DFT in VASP at 0 K, in small ordered cells, from structures that the learned potential PET-MAD proposed. Each functional has its own relaxations, but for the hybrids and any G₀W₀, which are on the r²SCAN+rVV10 structures. Of the checks against measurements that bear on such cells, HSE06 passed 1 and missed none, as the members' records say."], "members": [{"member": "Ba", "note": "Its own record lists a doubt.", "r²SCAN+rVV10": 2.83, "PBEsol": 2.41, "LDA": 2.31, "HSE06": 3.97, "dielectric-dependent hybrid": 4.07}, {"member": "Ca", "note": "Its own record lists a doubt.", "r²SCAN+rVV10": 3.19, "PBEsol": 2.83, "LDA": 2.75, "HSE06": 4.37, "dielectric-dependent hybrid": 4.42}, {"member": "Pb", "note": "Its own record lists a doubt.", "r²SCAN+rVV10": 2.5, "PBEsol": 2.15, "LDA": 1.91, "HSE06": 3.38, "dielectric-dependent hybrid": 3.27}, {"member": "Sr", "note": "Its own record lists a doubt.", "r²SCAN+rVV10": 2.79, "PBEsol": 2.44, "LDA": 2.35, "HSE06": 3.93, "dielectric-dependent hybrid": 4.02}], "agreement": {"margin": 0.02, "all methods": {"on_each_member's_sign": {"agree": 4, "disagree": 0}, "on_each_pair's_order": {"agree": 5, "disagree": 1}}, "PBEsol against r²SCAN+rVV10": {"on_each_member's_sign": {"agree": 4, "disagree": 0}, "on_each_pair's_order": {"agree": 5, "disagree": 1}, "mean_difference": -0.37, "mean_absolute_difference_as_percent_of_the_mean_size": 13.1, "mean_absolute_difference_in_changes_between_members_as_percent_of_their_mean_size": 10.4}, "LDA against r²SCAN+rVV10": {"on_each_member's_sign": {"agree": 4, "disagree": 0}, "on_each_pair's_order": {"agree": 5, "disagree": 1}, "mean_difference": -0.497, "mean_absolute_difference_as_percent_of_the_mean_size": 17.6, "mean_absolute_difference_in_changes_between_members_as_percent_of_their_mean_size": 25.1}, "HSE06 against r²SCAN+rVV10": {"on_each_member's_sign": {"agree": 4, "disagree": 0}, "on_each_pair's_order": {"agree": 6, "disagree": 0}, "mean_difference": 1.08, "mean_absolute_difference_as_percent_of_the_mean_size": 38.4, "mean_absolute_difference_in_changes_between_members_as_percent_of_their_mean_size": 42.7}, "dielectric-dependent hybrid against r²SCAN+rVV10": {"on_each_member's_sign": {"agree": 4, "disagree": 0}, "on_each_pair's_order": {"agree": 6, "disagree": 0}, "mean_difference": 1.12, "mean_absolute_difference_as_percent_of_the_mean_size": 39.5, "mean_absolute_difference_in_changes_between_members_as_percent_of_their_mean_size": 66.8}}}]}